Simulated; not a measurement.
{"series": "Loss of NMe2 from Si(NMe2)ₙ(OMe)₄₋ₙ as a radical, in the gas", "what_changes": "the number of NMe2 ligands, n", "about": "These values are gathered from the members' own records, and the series may have further members that aren't given here. A pair of members is compared in the methods that have both. The methods disagree on it if two put it in opposite orders, each by more than any stated margin, and it's otherwise too close to tell if one is within that margin. Signs are counted likewise. A percentage is null where the mean size is within the margin. Agreement between methods doesn't show that they're right.", "quantities": [{"quantity": "the reaction's enthalpy at 298 K, in kJ/mol", "methods_and_checks": ["Single points, in Gaussian bases, on PBE0-D3(BJ) structures, with shared vibrational and spin–orbit terms. CCSD(T) is in a triple-zeta basis, with MP2's correction to quadruple zeta. A member may never have been made. The check that follows covers only the members that are marked as within it. On 36 measured main-group bond enthalpies (nearly all to H, halogens or alkyls, and none of them to Ga or In), ωB97M-V is off by a mean of 10 kJ/mol (3.1%), and passes the marks that were set beforehand."], "members": [{"member": "Si(NMe2)(OMe)3", "ωB97M-V": 435.6, "PBE0-D3(BJ)": 405.9, "r²SCAN-D4": 390.0, "ωB97M(2)": 434.1, "CCSD(T)": 433.5}, {"member": "Si(NMe2)3(OMe)", "ωB97M-V": 428.2, "PBE0-D3(BJ)": 396.4, "r²SCAN-D4": 379.7, "ωB97M(2)": 425.7, "CCSD(T)": 423.2}, {"member": "Si(NMe2)4", "ωB97M-V": 422.7, "PBE0-D3(BJ)": 390.5, "r²SCAN-D4": 373.0, "ωB97M(2)": 420.9, "CCSD(T)": 417.8}], "agreement": {"margin": 4.0, "all methods": {"on_each_member's_sign": {"agree": 3, "disagree": 0}, "on_each_pair's_order": {"agree": 3, "disagree": 0}}, "PBE0-D3(BJ) against ωB97M-V": {"on_each_member's_sign": {"agree": 3, "disagree": 0}, "on_each_pair's_order": {"agree": 3, "disagree": 0}, "mean_difference": -31.2, "mean_absolute_difference_as_percent_of_the_mean_size": 7.3, "mean_absolute_difference_in_changes_between_members_as_percent_of_their_mean_size": 19.4}, "r²SCAN-D4 against ωB97M-V": {"on_each_member's_sign": {"agree": 3, "disagree": 0}, "on_each_pair's_order": {"agree": 3, "disagree": 0}, "mean_difference": -47.9, "mean_absolute_difference_as_percent_of_the_mean_size": 11.2, "mean_absolute_difference_in_changes_between_members_as_percent_of_their_mean_size": 31.8}, "ωB97M(2) against ωB97M-V": {"on_each_member's_sign": {"agree": 3, "disagree": 0}, "on_each_pair's_order": {"agree": 3, "disagree": 0}, "mean_difference": -1.93, "mean_absolute_difference_as_percent_of_the_mean_size": 0.5, "mean_absolute_difference_in_changes_between_members_as_percent_of_their_mean_size": 7.8}, "CCSD(T) against ωB97M-V": {"on_each_member's_sign": {"agree": 3, "disagree": 0}, "on_each_pair's_order": {"agree": 3, "disagree": 0}, "mean_difference": -4.0, "mean_absolute_difference_as_percent_of_the_mean_size": 0.9, "mean_absolute_difference_in_changes_between_members_as_percent_of_their_mean_size": 22.5}}}, {"quantity": "the length of the bond that breaks, in Å", "methods_and_checks": ["Relaxed in PBE0-D3(BJ), in the DFT code. On 33 measured gas-phase bond lengths, PBE0-D3(BJ) is off by a mean of 0.009 Å (0.5%), and passes the marks that were set beforehand."], "members": [{"member": "Si(NMe2)(OMe)3", "PBE0-D3(BJ)": 1.698}, {"member": "Si(NMe2)3(OMe)", "PBE0-D3(BJ)": 1.715}, {"member": "Si(NMe2)4", "PBE0-D3(BJ)": 1.72}]}]}